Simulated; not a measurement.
{"formula": "TlCl", "space_group": "Pm-3m", "property": "effective masses", "method": {"name": "r²SCAN+rVV10 without spin–orbit coupling or phonons, as the bare bands' conductivity masses, averaged over each edge's carriers at 300 K", "program": "The DFT code and BoltzTraP2 26.3.1", "known_error": "Without spin–orbit coupling, masses in compounds of Tl, Pb, Bi, Po or At can be far off, and in our tests on two lead chalcogenides were about four times the measured ones or more."}, "notes": ["The distance to the next band is the least at one k-point, among the states within 0.1 eV of the edge.", "Spin–orbit coupling on its heavy atoms can change the masses markedly.", "The remaining notes are on the crystal's structure and ground state.", "Without spin–orbit coupling, the gap in r²SCAN+rVV10 of a halide of Tl or Pb is typically about 10% too narrow.", "With spin–orbit coupling a gap in r²SCAN+rVV10 is usually too narrow, so it needn't be nearer the real one than the gap without."], "caution": "Some of these results are doubtful; see the notes after them.", "values": {"electron_mass_mₑ": 0.25, "electron_density_of_states_mass_mₑ": 0.52, "effective_density_of_conduction_states_at_300_K_per_cm3": 9.4e+18, "conduction_bottom_at": "X", "distance_to_the_next_conduction_band_eV": 4.41, "hole_mass_mₑ": 0.46, "hole_density_of_states_mass_mₑ": 0.95, "effective_density_of_valence_states_at_300_K_per_cm3": 2.3e+19, "valence_top_at": "X", "distance_to_the_next_valence_band_eV": 1.23}, "measured": ["Measured: electron mass 0.56 m_e (polaron mass, cyclotron resonance).", "Measured: electron mass 0.56 m_e (CsCl structure, polaron mass, R point).", "Measured: hole mass 0.98 m_e (along perpendicular to [100], polaron mass, X point, perpendicular to 100, cyclotron resonance).", "Measured: hole mass 0.98 m_e (CsCl structure, along perpendicular, polaron mass, X point).", "Measured: hole mass 0.58 m_e (CsCl structure, along parallel, polaron mass, X point)."], "structure": {"cell": {"a": 3.794}, "sites": [["Tl", "1a", 0, 0, 0], ["Cl", "1b", 0.5, 0.5, 0.5]], "relaxed_in": "r²SCAN+rVV10", "starting_structure": "a measured one from the Crystallography Open Database"}, "ground_state": {"method": "r²SCAN+rVV10", "program": "dft", "energy_above_hull_meV_per_atom": 0, "magnetic_order": "none"}, "notes_on_the_results": {"notes": ["With spin–orbit coupling the conduction bottom is at R, so the electrons' masses may differ from these."]}, "run_times": {"this_property": ["r²SCAN+rVV10 single point with band energies, 6 runs (2 atoms, 256 k-points): from 4 s (bands at 145 k-points) to 6 s (bands at 320 k-points) on 4 vCPUs (AMD EPYC), summing to 31 s.", "BoltzTraP2, band interpolation and Boltzmann transport (2 atoms, 4 bands, 305 irreducible k-points): 42 s on 4 vCPUs (AMD EPYC).", "Together these used 4.9 vCPU-minutes."]}}